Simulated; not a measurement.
{"formula": "CsTlHg2Se4", "space_group": "I222", "property": "relaxed structure and formation energy", "method": {"name": "r²SCAN+rVV10", "program": "dft"}, "notes": ["A learned potential took the relaxation's first steps, and DFT finished it. No distortion of lower symmetry was looked for, except any that an order of spins or orbitals brings, so the crystal may be unstable against one.", "The values with spin–orbit coupling rest on a further run, with no atom moved. All the others leave it out.", "The hull is built from a list of measured and predicted phases of these elements, in the same method. Most of those were relaxed by a learned potential and then loosely by DFT, which in a few left the potential's cell as it was.", "Without spin–orbit coupling, which lowers free atoms of Tl, Pb, Bi and Po, the cohesive energy is too high.", "Our list of phases has no other structure of this formula, so none was compared.", "The gap in r²SCAN+rVV10 is typically 20 to 30% too narrow, by our tests."], "values": {"formation_energy_eV_per_atom": -0.534, "energy_above_hull_meV_per_atom": 15, "cohesive_energy_eV_per_atom": 2.46, "band_gap_eV": 1.48, "gap_is_direct": false, "least_direct_gap_eV": 1.51, "density_g_per_cm3": 6.55, "volume_Å3_per_atom": 33.43, "magnetic_order": "none", "formation_energy_with_spin_orbit_eV_per_atom": -0.539, "band_gap_with_spin_orbit_eV": 1.42, "least_direct_gap_with_spin_orbit_eV": 1.48, "dimensions_of_bonding": 3, "is_polar": false, "nearest_neighbours_Å": {"Hg–Se": 2.47, "Tl–Se": 2.68, "Cs–Se": 3.65}, "neighbours": {"Cs": "8 Se (4 at 3.65 and 4 at 3.71 Å)", "Tl": "4 Se at 2.68 Å [TlSe₄ tetrahedron]", "Hg": "4 Se (2 at 2.47 and 2 at 3.39 Å, the nearest two 177° apart) and 1 Hg at 3.24 Å [HgSe₄, with angles of 83, 98, 132 and 177°; 2 more Se at 4.03 Å]", "Se": "2 Hg at 2.47 and 3.39 Å, 1 Tl at 2.68 Å and 2 Cs at 3.65 and 3.71 Å"}, "shortest_distances_of_other_pairs_Å": {"Tl–Hg": 3.83}, "lowest_mixture_of_other_formulas": [{"formula": "Cs2Hg6Se7", "space_group": "P4_2nm", "share_of_atoms": 0.446, "formation_energy_eV_per_atom": -0.554, "structure_is_by_analogy": true}, {"formula": "TlSe", "space_group": "I4/mcm", "share_of_atoms": 0.25, "formation_energy_eV_per_atom": -0.371, "structure_is_from": "the Materials Project"}, {"formula": "Cs2Hg3Se4", "space_group": "Ibam", "share_of_atoms": 0.214, "formation_energy_eV_per_atom": -0.754, "structure_is_from": "the Materials Project"}, {"formula": "CsSe4", "space_group": "Pbcm", "share_of_atoms": 0.089, "formation_energy_eV_per_atom": -0.534, "structure_is_from": "the Materials Project"}], "energy_above_that_mixture_meV_per_atom": 15}, "structure": {"cell": {"a": 6.952, "b": 8.431, "c": 9.127}, "sites": [["Cs", "2a", 0, 0, 0], ["Tl", "2c", 0, 0, 0.5], ["Hg", "4j", 0, 0.5, 0.1773], ["Se", "8k", 0.2218, 0.1822, 0.329]], "relaxed_in": "r²SCAN+rVV10", "before_relaxation": {"source": "a calculated one from the Alexandria database", "space_group": "I222", "cell": {"a": 7.027, "b": 8.704, "c": 9.651}, "sites": [["Cs", "2a", 0, 0, 0], ["Tl", "2c", 0, 0, 0.5], ["Hg", "4j", 0, 0.5, 0.1746], ["Se", "8k", 0.22, 0.177, 0.3317]]}}, "notes_on_the_results": {"notes": ["Through its 4 Se, Tl shares corners with 8 Hg. Through its 4 Se, Hg shares corners with 4 Tl and 4 Hg (Hg–Se–Hg 147°). That count leaves out Cs.", "The formation energy is relative to bcc Cs, hcp Tl, solid Hg and trigonal Se.", "The relaxed crystal is itself among the listed phases, one from Alexandria.", "No moments survive from a start with parallel spins.", "The band gap is indirect, from a point near k = (0.44, 0, 0.02) to Γ. The least direct gap lies at Γ. Here k is in the reciprocal axes of the conventional cell."], "on_the_method": {"known_error": "On compounds with a large volume per atom in our tests, it missed measured formation enthalpies by 0.06 eV per atom and volumes by 1.7% on average. Its competing phases and elements may have used any of our builds. Put on one zero, their energies agreed within 0.13 meV per atom in nine of ten, but about one magnetic run in fifty ended in another state."}}, "run_times": {"relaxation_and_ground_state": ["The learned potential PET-MAD, first guess at the structure, which DFT may not use (8 atoms): 13 s on 4 vCPUs (AMD EPYC).", "r²SCAN+rVV10 single point, 3 runs (8 atoms): from 10 s (3×3×3 k-mesh) to 25 s (144 k-points) on 4 vCPUs (Intel Xeon), summing to 52 s.", "r²SCAN+rVV10 relaxation (8 atoms, 32 k-points, 7 steps): 22 s on 4 vCPUs (Intel Xeon).", "r²SCAN+rVV10 single point with band energies, 3 runs (8 atoms, 45 k-points): from 17 s (bands at 15 k-points) to 27 s (bands at 52 k-points) on 4 vCPUs (Intel Xeon), summing to 62 s.", "r²SCAN+rVV10+SOC single point with band energies (8 atoms, 3×3×3 k-mesh, bands at 8 k-points): 17 s on 16 vCPUs (Intel Xeon).", "Together these used 14 vCPU-minutes."]}}